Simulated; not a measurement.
{"material": "amorphous Ga₃₆Sn₃₅Zn₂₉ oxide", "family": "amorphous oxide semiconductors", "design": {"base": "Sn", "second": "Ga", "second_percent": 36, "third": "Zn", "third_percent": 29, "fourth": null, "fourth_percent": 0}, "nominal_atomic_percent": {"Ga": 14.23, "O": 60.47, "Sn": 13.83, "Zn": 11.46}, "method": "One cell of this glass, which learned potentials quenched from the melt and DFT then relaxed. One cell's values scatter about the glass's. Springs kept the hot anions from pairing. So fast a quench leaves more disorder than a real glass has, and the composition may really crystallise or unmix. VASP then calculated the cells in r²SCAN+rVV10 at one k-point, without spin. A cell counts as relaxed if no force is over 0.15 eV/Å. A learned potential proposes how the ions follow a strain or a field, and directions in which it slides are pinned. That can leave one cell's modulus a fifth too high. The moduli are Voigt's averages, an upper bound. Neighbours are counted within 1.32 times the cation's usual distance to its three nearest anions, and their means are over the cations. The mean bond length averages each kind of bond's median. The formation energy is from the elements' crystals and molecules, whose runs had their own cutoff and k-meshes, with no correction. The electrons' responses are plain r²SCAN's. ε∞ is from our DFT code, by perturbation theory on a 3×3×3 mesh, with the cells as VASP had relaxed them. The ions' part of κ is VASP's, with Born charges from a finite field at one k-point. The spectrum is VASP's, of independent electrons on a 3×3×3 mesh, with the empty bands raised by HSE06's shift. Tauc's line is fitted where α is 30,000 to 200,000 per cm, and no gap is given where it ends well below the cells' lowest transitions. The index is at 633 nm, from our DFT code's ε∞, with that spectrum's dispersion.", "check_against_measurements": {"summary": "Against measurements on dense films and bulk glasses of oxides and oxynitrides, this method's mean error, and its root-mean-square error in a change, were: density 1% low and 5% (45 cases); Young's modulus 18% low and 21% (29 cases); index 1% high and 3% (34 cases); dielectric constant κ 3% low and 37% (76 cases); Tauc gap 13% low and 23% (31 cases, and 1 with no value). Over amorphous materials of all sorts, they were 1% high and 2% for 50 bond lengths, and 1% high and 13% for 53 coordination numbers. No formation energy or thermal conductivity was compared. Those cases had ε∞ from VASP's finite field at one k-point, so the index and κ with our DFT code's ε∞ haven't been compared with measurements.", "properties": {"density": {"bar": "met", "least_change_taken_as_resolved": "12%"}, "Young's modulus": {"bar": "missed, with an error in a change of 21% (23% among films), against a bar of 11% and 64% for predicting no change", "least_change_taken_as_resolved": "26%"}, "refractive index": {"bar": "missed, with an error in a change of 4.1% among films, against a bar of 3.5% and 19% for predicting no change", "least_change_taken_as_resolved": "7%"}, "dielectric constant κ": {"bar": "missed, with an error in a change of 37% (45% among films), against a bar of 15% and 90% for predicting no change", "least_change_taken_as_resolved": "57%"}, "mean bond length": {"bar": "missed, with an error in a change of 2.7% among films, against a bar of 2% and 22% for predicting no change", "least_change_taken_as_resolved": "4%"}, "mean coordination number": {"bar": "missed, with an error in a change of 13% (15% among films), against a bar of 10% and 69% for predicting no change", "least_change_taken_as_resolved": "17%"}}}, "atoms_in_the_cell": {"Ga": 14, "O": 60, "Sn": 14, "Zn": 11}, "density_g_per_cm3": 5.771, "youngs_modulus_gpa": 96.074, "mean_coordination": 4.744, "mean_bond_length_angstrom": 1.977, "formation_energy_ev_per_atom": -1.79, "static_dielectric_constant": 12.316, "refractive_index": 2.029, "bulk_modulus_gpa": 92.347, "shear_modulus_gpa": 36.211, "electronic_dielectric_constant": 3.933, "hse06_gap_between_levels_at_gamma_ev": 2.58, "failures": [], "structure_from_the_learned_potential": {"cubic_cell_side_angstrom": 10.776, "positions_angstrom": {"Ga": [[7.496, 0.523, 10.71], [9.325, 6.311, 5.247], [9.533, 3.493, 4.994], [9.064, 0.876, 6.527], [9.962, 3.755, 8.35], [4.94, 8.128, 7.339], [6.037, 10.404, 2.69], [4.629, 2.197, 3.197], [6.426, 4.541, 4.635], [9.755, 2.675, 0.136], [2.101, 8.519, 6.79], [2.311, 5.578, 8.9], [10.295, 1.345, 3.315], [10.504, 7.137, 2.34]], "O": [[1.794, 2.249, 6.686], [0.235, 3.068, 3.795], [4.517, 10.101, 1.651], [10.32, 1.449, 1.362], [5.74, 7.731, 0.65], [6.213, 10.42, 9.786], [0.618, 0.471, 4.659], [2.754, 1.304, 9.441], [3.573, 7.47, 2.787], [3.616, 7.666, 6.044], [8.376, 7.352, 6.433], [9.776, 2.628, 6.637], [2.675, 8.327, 0.52], [0.49, 8.245, 5.994], [0.702, 4.822, 8.054], [9.605, 7.549, 3.927], [1.763, 0.126, 1.646], [5.4, 2.164, 8.704], [10.578, 8.195, 0.778], [2.494, 4.98, 4.73], [8.248, 4.843, 4.67], [8.708, 1.945, 4.216], [10.131, 7.853, 8.847], [6.722, 8.909, 3.473], [3.179, 10.036, 4.341], [7.296, 1.125, 7.09], [4.332, 1.138, 6.485], [5.722, 3.488, 5.91], [7.779, 6.608, 9.802], [6.054, 9.418, 6.69], [5.731, 6.618, 8.031], [3.585, 4.909, 2.296], [8.632, 6.632, 1.697], [3.828, 5.661, 10.267], [3.218, 4.67, 7.513], [2.956, 2.355, 3.922], [1.627, 3.241, 1.114], [4.337, 2.186, 1.348], [4.256, 9.299, 8.625], [5.614, 0.886, 3.96], [8.21, 4.325, 7.973], [2.089, 10.355, 7.054], [8.768, 9.966, 0.059], [1.35, 6.133, 10.423], [8.742, 3.576, 1.607], [9.826, 4.419, 10.181], [9.753, 10.301, 2.849], [1.047, 5.812, 2.337], [5.735, 6.215, 4.493], [2.203, 7.461, 8.319], [8.971, 9.963, 5.583], [1.064, 8.516, 3.059], [10.631, 5.02, 5.516], [7.063, 0.782, 1.697], [10.135, 10.769, 7.73], [5.989, 3.528, 3.068], [0.032, 2.292, 9.294], [6.36, 4.723, 0.156], [0.841, 10.132, 9.966], [8.169, 2.063, 10.04]], "Sn": [[1.062, 8.098, 9.876], [2.826, 9.374, 2.504], [1.064, 0.791, 8.423], [2.711, 6.37, 1.155], [1.812, 3.954, 2.97], [10.544, 10.262, 0.977], [8.33, 5.127, 0.446], [5.698, 6.379, 10.001], [3.825, 6.453, 4.439], [2.56, 0.813, 5.405], [1.554, 4.223, 6.377], [10.595, 9.352, 4.432], [5.413, 0.207, 8.02], [2.588, 1.627, 0.568]], "Zn": [[5.016, 4.014, 1.262], [7.058, 7.647, 2.145], [7.777, 6.16, 7.811], [8.802, 8.193, 10.206], [4.397, 3.122, 7.388], [4.749, 9.309, 10.617], [7.331, 8.896, 5.329], [6.161, 1.624, 5.611], [7.618, 2.393, 2.601], [9.778, 8.842, 7.267], [7.202, 2.761, 8.446]]}}, "structure_relaxed_by_dft": {"cubic_cell_side_angstrom": 10.75, "positions_angstrom": {"Ga": [[7.48, 0.54, 10.672], [9.33, 6.33, 5.261], [9.524, 3.509, 4.979], [9.04, 0.899, 6.49], [9.939, 3.761, 8.34], [4.918, 8.094, 7.33], [6.036, 10.369, 2.686], [4.626, 2.189, 3.18], [6.428, 4.541, 4.601], [9.769, 2.691, 0.147], [2.096, 8.486, 6.751], [2.307, 5.56, 8.876], [10.266, 1.341, 3.31], [10.45, 7.104, 2.331]], "O": [[1.783, 2.232, 6.673], [0.232, 3.065, 3.778], [4.5, 10.084, 1.656], [10.318, 1.451, 1.368], [5.663, 7.661, 0.7], [6.195, 10.373, 9.774], [0.628, 0.463, 4.641], [2.777, 1.278, 9.406], [3.54, 7.447, 2.784], [3.616, 7.613, 6.014], [8.35, 7.364, 6.435], [9.771, 2.653, 6.631], [2.67, 8.311, 0.508], [0.474, 8.207, 5.966], [0.7, 4.835, 8.029], [9.553, 7.55, 3.911], [1.764, 0.124, 1.647], [5.38, 2.159, 8.714], [10.524, 8.164, 0.765], [2.508, 4.948, 4.722], [8.242, 4.858, 4.677], [8.682, 1.936, 4.243], [10.099, 7.838, 8.817], [6.698, 8.876, 3.488], [3.173, 9.98, 4.356], [7.276, 1.129, 7.09], [4.324, 1.148, 6.475], [5.696, 3.506, 5.883], [7.747, 6.616, 9.792], [6.044, 9.393, 6.703], [5.706, 6.57, 8.004], [3.585, 4.894, 2.294], [8.571, 6.592, 1.73], [3.818, 5.622, 10.241], [3.218, 4.647, 7.487], [2.945, 2.339, 3.901], [1.644, 3.238, 1.09], [4.343, 2.165, 1.326], [4.224, 9.267, 8.615], [5.602, 0.877, 3.963], [8.181, 4.332, 7.97], [2.086, 10.323, 7.032], [8.772, 9.976, 0.016], [1.337, 6.116, 10.405], [8.741, 3.579, 1.626], [9.826, 4.446, 10.166], [9.707, 10.276, 2.836], [1.04, 5.788, 2.334], [5.757, 6.226, 4.349], [2.204, 7.434, 8.29], [8.945, 9.954, 5.56], [1.046, 8.504, 3.028], [10.643, 5.037, 5.483], [7.061, 0.779, 1.694], [10.118, 0.016, 7.701], [5.982, 3.522, 3.042], [0.073, 2.307, 9.284], [6.352, 4.684, 0.121], [0.849, 10.113, 9.942], [8.167, 2.091, 10.02]], "Sn": [[1.053, 8.078, 9.845], [2.819, 9.349, 2.509], [1.072, 0.795, 8.398], [2.707, 6.353, 1.147], [1.809, 3.94, 2.954], [10.52, 10.234, 0.977], [8.308, 5.112, 0.445], [5.68, 6.359, 9.978], [3.833, 6.412, 4.409], [2.565, 0.805, 5.39], [1.552, 4.201, 6.365], [10.559, 9.33, 4.412], [5.391, 0.206, 8.014], [2.595, 1.608, 0.558]], "Zn": [[5.002, 3.999, 1.228], [6.941, 7.513, 2.236], [7.756, 6.166, 7.8], [8.767, 8.188, 10.19], [4.382, 3.103, 7.372], [4.698, 9.273, 10.602], [7.306, 8.884, 5.328], [6.167, 1.636, 5.597], [7.607, 2.385, 2.595], [9.739, 8.846, 7.253], [7.175, 2.773, 8.435]]}}, "run_times": ["r²SCAN response to a field in our DFT code, 4 runs (96 to 101 atoms): 27 to 33 s each on one H100."]}